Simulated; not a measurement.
{"formula": "Sr2LaFe3O9", "space_group": "P-3m1", "property": "electronic permittivity and Born charges", "method": {"name": "HSE06 perturbation theory, with the ions held, on the structure from r²SCAN+U (U = 2.5 eV on Fe), in its magnetic order and averaged over that order's domains", "program": "dft", "known_error": "In our tests of HSE06 on 15 magnetic insulators, beside four in which it gave no value or didn't finish, the electronic permittivity was typically 6% from the measured one, and no crystal's mean error was much over 10%, except in two compounds of Eu, whose values were 20 and 51% too high."}, "notes": ["The indices and the reflectance, at normal incidence, hold well below the gap and above the vibrations, and the polarisability is by Clausius and Mossotti's relation. A single permittivity is a mean over directions, and the single index and the reflectance follow from the mean electronic permittivity. The principal indices are listed lowest first, and the birefringence is their spread.", "Tensors have x along a and y in the plane of a and b, and a Born tensor is that of the atom at its site's listed position, with a row for each direction of the field. An element's sites are numbered in the structure's order.", "The structure's stability wasn't tested in HSE06.", "The remaining notes are on the crystal's structure and ground state.", "In our tests on oxides, the gap in r²SCAN with a U missed measured ones by 0.5 eV on average, and was about as often too wide as too narrow.", "r²SCAN+U can choose the wrong magnetic order, or give one to a crystal that really has none."], "caution": "Some of these results are doubtful; see the notes after them.", "structure": {"cell": {"a": 5.478, "c": 6.712}, "sites": [["Sr", "2d", "1/3", "2/3", 0.3353], ["La", "1a", 0, 0, 0], ["Fe", "1b", 0, 0, 0.5], ["Fe", "2d", "1/3", "2/3", 0.8296], ["O", "3e", 0.5, 0, 0], ["O", "6i", 0.1655, 0.8345, 0.675]], "relaxed_in": "r²SCAN+U (U = 2.5 eV on Fe)", "starting_structure": "a calculated one from the Materials Project"}, "values": {"electronic_permittivity": 14.6, "refractive_index": 3.82, "principal_refractive_indices": [3.13, 4.12, 4.12], "birefringence": 0.99, "reflectance_below_the_gap": 0.342, "electronic_polarisability_Å3_per_formula_unit": 34.1, "electronic_permittivity_tensor": [[17.0, 0, 0], [0, 17.0, 0], [0, 0, 9.8]], "born_charges_e": [{"site": "Sr", "mean": 2.53, "tensor": [[2.39, 0, 0], [0, 2.39, 0], [0, 0, 2.83]]}, {"site": "La", "mean": 4.32, "tensor": [[4.85, 0, 0], [0, 4.85, 0], [0, 0, 3.25]]}, {"site": "Fe1", "mean": 5.86, "tensor": [[5.5, 0, 0], [0, 5.5, 0], [0, 0, 6.57]]}, {"site": "Fe2", "mean": 4.19, "tensor": [[4.43, 0, 0], [0, 4.43, 0], [0, 0, 3.69]]}, {"site": "O1", "mean": -2.02, "tensor": [[-1.38, 0, 0], [0, -3.31, -1.5], [0, -0.45, -1.37]]}, {"site": "O2", "mean": -2.93, "tensor": [[-3.4, 1.0, -0.88], [1.0, -2.25, 0.51], [-1.49, 0.86, -3.12]]}]}, "ground_state": {"method": "r²SCAN+U", "program": "dft", "energy_above_hull_meV_per_atom": 2, "magnetic_order": "antiferromagnetic", "kind_of_order_is_decided_in_this_method": false}, "notes_on_the_results": {"notes": ["Those differ slightly, which adds to the error of any difference between the runs, and can by itself fail a check.", "The field's first k-mesh was too coarse, so HSE06's response is from a finer one.", "Where the gap without exact exchange is narrow or closed, as it is here, HSE06's electronic permittivity can be far off.", "The remaining notes are on the crystal's structure and ground state.", "The magnetic order is undecided, since a last start reached a state below the one that is given, and no other orders were tried there.", "Relaxed from bonds that are long and short in turn from ion to ion, which the starting structure's symmetry forbids, the crystal reaches a state with opposed spins that lies 15.6 meV per Fe below the state that is given, with a gap of about 0.3 eV. That shifts atoms by up to 0.21 Å, and the gain includes any tilts or other moves that come with it. So it would distort, and the values are the undistorted crystal's.", "In its magnetic order, a distortion shifts atoms by up to 0.04 Å, which is averaged out in the structure that is given."]}, "run_times": {"this_property": ["HSE06 single point (30 atoms, 36 k-points, spin-polarised): 6.6 min on 16 vCPUs (Intel Xeon).", "HSE06 DFPT permittivity and Born charges with their ground state (30 atoms, 36 k-points, spin-polarised): 43 min on 32 vCPUs (Intel Xeon).", "PBEsol+U single point, 6 runs (30 atoms, 36 k-points, spin-polarised): 20 to 39 s each on 4 vCPUs (AMD EPYC), summing to 3.1 min.", "PBEsol+U single point (30 atoms, 144 k-points, spin-polarised): 24 s on 16 vCPUs (Intel Xeon).", "PBEsol+U search for the lowest filling of the orbitals (30 atoms, 9 k-points, spin-polarised, light settings): 14 s on 4 vCPUs (AMD EPYC).", "PBEsol+U single point with band energies, 3 runs (30 atoms, 144 k-points, spin-polarised): from 18 s (bands at 11 k-points) to 35 s (bands at 57 k-points) on 16 vCPUs (AMD EPYC), summing to 80 s.", "HSE06 DFPT permittivity and Born charges with their ground state (30 atoms, 144 k-points, further k-points of its own for the field's response, spin-polarised): 55 min on 32 vCPUs (AMD EPYC).", "Together these used 55 vCPU-hours."]}}